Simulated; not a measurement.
{"formula": "Y2MnRu5B2", "space_group": "P4/mbm", "property": "magnetocrystalline anisotropy and orbital moments", "method": {"name": "r²SCAN with spin–orbit coupling, in the projected form, by second variation, summed by tetrahedra, without the spins' canting", "program": "dft", "known_error": "On 20 ferromagnetic metals in our tests, given their measured structures and orders, it had the measured easy direction for 16 and the anisotropy constant within a factor of two for 10, but another order can reverse its sign. r²SCAN has no unique form for spins that can tilt. On 60 random magnets with small cells, in the DFT code but with smearing, older PAW data and coarser k-meshes, the spin–orbit part in its multicollinear form, which we trust less, differed from the projected form's by a median of 21%, and had the other sign for 6."}, "notes": ["The anisotropy is for 0 K, and includes the dipolar energy. We haven't tested the orbital moments against measurements.", "An element's sites are numbered as they come in the structure.", "The remaining notes are on the crystal's structure and ground state.", "r²SCAN can give a metal moments that are too large, or that the real one lacks, and can choose the wrong order."], "values": {"anisotropy_constant_MJ_per_m3": -0.9, "anisotropy_energy_meV_per_magnetic_atom": -0.78, "easy_plane_at_right_angles_to": "c", "direction_is_clear_of_the_k_point_error": true, "spin_magnetisation_T": 0.18, "orbital_moments_μB": {"spins along c": {"Mn": 0.021, "Ru1": 0.01, "Ru2": 0.029, "B": -0.001}, "spins along a": {"Mn": 0.024, "Ru1": 0.018, "Ru2": 0.03, "B": -0.002}}}, "structure": {"cell": {"a": 9.509, "c": 3.098}, "sites": [["Y", "4g", 0.1755, 0.6755, 0], ["Mn", "2a", 0, 0, 0], ["Ru", "2c", 0, 0.5, 0.5], ["Ru", "8j", 0.0702, 0.2171, 0.5], ["B", "4g", 0.377, 0.877, 0]], "relaxed_in": "r²SCAN", "starting_structure": "a calculated one from the Alexandria database"}, "ground_state": {"method": "r²SCAN", "program": "dft", "energy_above_hull_meV_per_atom": 32, "magnetic_order": "ferromagnetic"}, "notes_on_the_results": {"notes": ["Spin–orbit coupling is added to the collinear state by second variation. In r²SCAN the spin moments within atomic spheres are Mn 3.47, Ru1 −0.21, Ru2 −0.21 μB.", "The spins lie in the plane at right angles to c. Along c they cost 0.78 meV per magnetic atom more, so K = −0.90 MJ/m³, to within about 0.07 from the k-points and how they are summed.", "In meV per magnetic atom, the energy along a less that along c is made of −0.84 from spin–orbit coupling in second variation with smearing, +0.00 from removing the smearing and +0.06 from the dipolar fields between the atoms (without a sample's shape). Half the change in each element's spin–orbit energy is Y −0.06, Mn +0.11, Ru −0.87, B +0.00. That splits what two elements cause together equally between them, and would add up to the first part if second order were exact.", "Orbital moments are means over a site's atoms, projected on orthogonalised (Löwdin) atomic orbitals, in second variation, and positive where parallel to the atom's spin.", "The anisotropy field 2|K|/M would be 12.4 T, but no field, magnetic hardness or energy product is given as a value where μ₀M is under 0.2 T.", "The dipolar part is summed over the spin density of the run without spin–orbit coupling. It leaves out each atom's field on itself, taking an atom to be all the points that lie nearest to it.", "In its projected form, r²SCAN sees the spin density only along the direction that is being tested, so a tilt of the spins away from that direction has no exchange field. Symmetry lets the spins cant when they lie along some of these directions. The projected form leaves out the energy of that canting, which can exceed the whole anisotropy, and reverse its sign.", "The finest k-mesh has 1,296 points. The directions' energies are summed on it by tetrahedra, which have no smearing but converge more slowly with the k-mesh. The density, the spin and orbital moments and the elements' shares have a Gaussian smearing of 0.1 eV. The PAW data and the cutoff, of 528 eV, are the defaults of the DFT code."]}, "run_times": {"this_property": ["r²SCAN single point (20 atoms, 162 k-points, spin-polarised): 68 s on 8 vCPUs (Intel Xeon).", "NumPy and SciPy, dipolar sum over the spin density: 19 s on 8 vCPUs (Intel Xeon).", "r²SCAN single point with force-theorem magnetic anisotropy, continued from the converged state (20 atoms, 162 k-points, 1,296-point k-mesh for the non-self-consistent bands, spin-polarised): 9.5 min on 8 vCPUs (Intel Xeon).", "Together these used 88 vCPU-minutes."]}}